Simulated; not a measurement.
{"material": "amorphous SiO₂/largely crystalline HfO₂ with an oxide layer of 75% Tb and 25% Sc", "family": "dipole layers between amorphous silica and largely crystalline hafnia", "design": {"dopant": "Sc", "codopant": "Tb", "share": 75}, "added_cations_1e14_per_cm2": {"Sc": 1.81, "Tb": 5.44}, "method": "Learned potentials made this structure. NEP89 quenched the two films, and PET-MAD relaxed them, and then, with every mass set to 25 u, melted the middle of the stack at 5000 K, held it at 3200 K for 4.5 ps, cooled it to 1400 K in 9 ps and then to 100 K, and relaxed it. r²SCAN in our DFT code at 500 eV (PAW, Γ point, dipole correction) then relaxed it for up to 12 steps, towards 0.12 eV/Å. Atoms tagged 0 stayed where the potentials put them, and those tagged 2 moved as one body. The undoped stacks' and crystalline oxides' values were calculated beforehand in our DFT code, with the same PAW files. A threshold shift is the vacuum step of a blank, which is the same stack with a layer of HfO₂, less this stack's. The learned potential is poor for open 4f shells, so it melted Y in place of Tb, and only the DFT relaxation tells the two apart. There Tb is trivalent, with its 4f electrons held in the core, so their levels are left out of the gap.", "check_against_measurements": "This method missed its check: for six elements, differences between mean shifts were 0.32 V off, where 0.25 was allowed and predicting no change gives 0.44. That supports a large change's direction, and not its size. The other quantities are unchecked. Measured with Sc alone, in other stacks: −0.05 V for a whole film of its oxide, with fixed charge taken out (Adachi et al., ECS Transactions 11(4), 157, 2007). No measured shift was compared for Tb.", "limits": "There is no silicon channel, gate metal or fixed charge, and the layer was put at the interface by hand. The potentials have no explicit long-range electrostatics. PET-MAD's energies favour large dipoles more than r²SCAN's do, so it probably exaggerates differences between layers. The slab's free faces can set its gap. The melt's height is fixed by an assumed volume for each oxide, which the added thickness mostly repeats.", "note": "This is one small glass. Its step scatters from glass to glass by 0.6 to 1.2 V, depending on the layer, so only the mean of many is a prediction. A state's shares are as our DFT code divides it among the atoms, and another division would give other shares.", "caution": "Some of these results are doubtful; see the notes after them.", "zero_of_the_shifts": "The blank only adds HfO₂ to HfO₂, which should shift nothing, yet its vacuum step lies 0.26 ± 0.05 V from that of the stack with no layer, for an unknown cause. So the zero of these shifts is unsure by about that much, and those from the blank were mostly more negative than the measured ones. This layer's mean shift is negative from the blank and positive from the stack with no layer, so the calculation doesn't show which way it moves a threshold.", "threshold_shift_of_all_cells_V": {"mean": -0.254, "standard_error": 0.078, "cells": 127, "mean_from_the_stack_with_no_layer": 0.014}, "r2SCAN": {"vacuum_step_hafnia_less_silica_eV": -0.989, "slab_gap_eV": 3.976, "highest_filled_state_shares": {"O": 0.93, "Si": 0.0, "Hf": 0.04, "Tb": 0.02, "Sc": 0.0}, "lowest_empty_state_shares": {"O": 0.48, "Si": 0.01, "Hf": 0.41, "Tb": 0.08, "Sc": 0.02}, "threshold_shift_V": -0.604, "largest_force_left_eV_per_angstrom": 0.069, "dopants": {"Sc": {"effective_coordination_number": 5.06, "oxygen_bond_angstrom": 2.083, "share_of_its_oxygens_on_Si": 0.33, "share_of_its_oxygens_on_Hf": 0.67}, "Tb": {"effective_coordination_number": 4.87, "oxygen_bond_angstrom": 2.243, "share_of_its_oxygens_on_Si": 0.22, "share_of_its_oxygens_on_Hf": 0.74}}, "Si_O_Si_bridges": 44, "oxygens_on_one_Si": 8, "O_O_bonds": 0}, "structure_from_the_learned_potentials": {"cell_angstrom": [10.5, 10.5, 29.0], "elements": "O O O Si O O Si O O Si Si Si O O Si Si O Si O Si O Si Si Si O O Si O Si O O O Si Si O O Si O O Si O O Si O O O O O O O O O O Si O Si Si O O Si O O O O O O O O Si O O O O O O O Hf Hf Hf Hf Hf Hf O Hf O Hf O O O O Hf O Hf O O O Hf O O Hf O O O O O O Hf Hf O O O O Hf Hf O O O O O O O O O O Hf O O O O O Hf Hf Hf Hf O Hf O Hf O O O O O Hf O Tb O O O Tb Sc O O O O Tb O O Tb Tb O Tb Sc O", "tags": "10010000100000111011110111110010001010000100001011110011000110000111010121122221211111121222112222112211111121212121211121222121221122221212122111111111111111111111", "positions_angstrom": [[8.71, 0.897, 10.784], [1.394, 6.51, 7.345], [8.62, 4.161, 5.087], [0.479, 6.536, 10.942], [8.257, 10.079, 8.627], [5.277, 7.773, 5.559], [3.845, 8.242, 6.127], [9.301, 0.424, 6.526], [4.068, 6.889, 11.966], [4.896, 7.31, 8.838], [1.675, 0.043, 8.713], [8.517, 4.153, 8.215], [9.757, 8.275, 7.259], [2.667, 0.768, 7.676], [7.564, 0.714, 9.604], [7.243, 2.86, 12.911], [7.646, 1.252, 13.075], [6.628, 7.547, 6.413], [4.381, 5.908, 9.511], [2.642, 0.294, 11.762], [4.294, 2.504, 9.985], [4.736, 8.437, 11.662], [4.367, 3.67, 6.13], [0.276, 7.23, 13.921], [8.51, 9.397, 12.553], [10.115, 5.217, 11.25], [8.498, 5.014, 11.182], [0.383, 7.476, 12.275], [2.022, 5.938, 5.962], [6.277, 7.185, 7.98], [3.601, 9.515, 12.026], [3.202, 4.806, 5.996], [3.911, 0.792, 6.665], [8.727, 9.536, 7.177], [6.696, 2.048, 9.202], [3.847, 7.892, 7.731], [7.709, 0.112, 11.875], [3.892, 2.138, 5.707], [4.679, 3.568, 7.719], [0.535, 7.675, 8.065], [0.061, 2.708, 6.256], [8.226, 3.557, 11.845], [7.195, 4.681, 5.758], [7.486, 8.92, 6.345], [1.434, 8.998, 8.309], [0.747, 5.16, 5.245], [9.311, 6.601, 14.294], [3.81, 9.864, 5.884], [0.013, 7.226, 9.547], [6.542, 10.468, 10.744], [4.992, 8.354, 10.057], [3.405, 1.68, 12.194], [7.202, 4.192, 7.296], [10.064, 4.243, 5.907], [7.698, 6.221, 11.837], [3.533, 5.762, 10.884], [5.148, 2.332, 8.648], [7.341, 6.294, 5.696], [0.371, 0.977, 8.512], [4.314, 2.836, 11.569], [2.255, 0.224, 10.19], [2.702, 7.331, 5.373], [9.688, 4.899, 7.358], [8.979, 2.593, 8.332], [5.714, 4.137, 5.28], [1.993, 6.052, 10.637], [3.72, 4.371, 11.702], [8.169, 4.853, 9.594], [9.943, 1.676, 7.38], [5.95, 8.541, 12.656], [5.21, 1.019, 7.661], [1.349, 0.258, 12.667], [9.921, 0.815, 23.913], [3.977, 4.145, 14.977], [2.825, 7.184, 20.066], [1.171, 3.208, 21.897], [2.924, 4.625, 22.378], [1.171, 1.963, 23.485], [8.177, 7.207, 23.488], [7.71, 5.091, 15.582], [6.423, 4.626, 22.377], [8.064, 3.252, 19.76], [6.453, 1.923, 20.066], [6.215, 5.518, 18.413], [0.926, 9.488, 17.807], [2.538, 0.6, 18.066], [4.298, 4.246, 18.237], [8.183, 8.457, 21.905], [8.462, 2.056, 18.223], [1.173, 5.736, 22.097], [9.924, 9.872, 22.391], [1.175, 8.457, 21.904], [1.317, 3.043, 19.846], [6.536, 7.134, 19.735], [9.927, 8.504, 23.867], [2.923, 8.506, 23.861], [8.172, 1.96, 23.483], [2.921, 3.258, 23.853], [4.534, 6.776, 18.157], [6.035, 8.078, 16.235], [9.922, 3.256, 23.858], [4.672, 0.487, 22.094], [9.97, 9.508, 20.334], [4.812, 1.624, 17.964], [7.514, 8.989, 15.326], [2.978, 1.826, 19.87], [4.761, 8.334, 19.615], [2.834, 5.754, 18.724], [4.674, 5.74, 22.09], [9.863, 7.153, 19.372], [6.42, 3.257, 23.849], [2.92, 4.39, 20.308], [2.921, 9.874, 22.387], [4.248, 3.103, 16.565], [2.928, 6.063, 23.906], [8.159, 4.942, 18.71], [8.175, 0.484, 22.098], [9.972, 4.01, 20.221], [6.215, 4.393, 20.18], [2.975, 9.643, 19.666], [2.922, 0.817, 23.909], [7.246, 6.684, 17.029], [1.17, 0.485, 22.1], [4.67, 3.214, 21.894], [6.422, 9.875, 22.386], [6.395, 9.631, 20.271], [6.424, 6.064, 23.905], [3.09, 10.198, 16.457], [8.178, 3.208, 21.896], [8.175, 5.737, 22.094], [8.245, 8.309, 19.836], [4.685, 2.847, 19.814], [4.671, 1.963, 23.478], [4.676, 7.21, 23.484], [9.923, 6.062, 23.91], [9.924, 4.623, 22.382], [0.719, 1.569, 18.653], [1.174, 7.208, 23.489], [6.406, 6.411, 14.571], [6.425, 8.506, 23.858], [5.428, 9.184, 17.844], [4.674, 8.462, 21.902], [6.42, 0.817, 23.907], [1.097, 8.424, 19.551], [5.734, 2.891, 12.314], [4.077, 6.04, 14.132], [9.852, 0.854, 15.598], [4.2, 7.668, 15.491], [7.443, 3.569, 14.322], [9.421, 9.439, 16.49], [10.05, 5.494, 18.232], [6.325, 4.203, 16.747], [1.717, 6.671, 14.44], [9.506, 4.567, 16.455], [1.232, 4.367, 18.309], [10.044, 0.146, 13.56], [2.44, 2.362, 16.824], [1.464, 6.932, 17.798], [6.69, 0.49, 18.48], [2.197, 8.349, 16.089], [0.235, 8.744, 14.701], [10.324, 2.505, 16.9], [7.59, 7.577, 13.3], [8.18, 9.38, 18.186]]}, "structure_after_r2SCAN": {"cell_angstrom": [10.5, 10.5, 29.0], "elements": "O O O Si O O Si O O Si Si Si O O Si Si O Si O Si O Si Si Si O O Si O Si O O O Si Si O O Si O O Si O O Si O O O O O O O O O O Si O Si Si O O Si O O O O O O O O Si O O O O O O O Hf Hf Hf Hf Hf Hf O Hf O Hf O O O O Hf O Hf O O O Hf O O Hf O O O O O O Hf Hf O O O O Hf Hf O O O O O O O O O O Hf O O O O O Hf Hf Hf Hf O Hf O Hf O O O O O Hf O Tb O O O Tb Sc O O O O Tb O O Tb Tb O Tb Sc O", "tags": "10010000100000111011110111110010001010000100001011110011000110000111010121122221211111121222112222112211111121212121211121222121221122221212122111111111111111111111", "positions_angstrom": [[8.72, 0.826, 10.784], [1.394, 6.51, 7.345], [8.62, 4.161, 5.087], [0.472, 6.434, 10.92], [8.257, 10.079, 8.627], [5.277, 7.773, 5.559], [3.845, 8.242, 6.127], [9.301, 0.424, 6.526], [3.956, 6.899, 11.949], [4.896, 7.31, 8.838], [1.675, 0.043, 8.713], [8.517, 4.153, 8.215], [9.757, 8.275, 7.259], [2.667, 0.768, 7.676], [7.554, 0.685, 9.622], [7.238, 2.707, 12.885], [7.637, 1.107, 13.068], [6.628, 7.547, 6.413], [4.368, 5.906, 9.499], [2.635, 0.282, 11.764], [4.277, 2.511, 9.972], [4.715, 8.401, 11.677], [4.367, 3.67, 6.13], [0.257, 7.022, 13.891], [8.502, 9.243, 12.512], [10.067, 5.147, 11.234], [8.454, 4.919, 11.192], [0.419, 7.366, 12.262], [2.022, 5.938, 5.962], [6.277, 7.185, 7.98], [3.661, 9.56, 12.02], [3.202, 4.806, 5.996], [3.911, 0.792, 6.665], [8.727, 9.536, 7.177], [6.688, 2.022, 9.226], [3.847, 7.892, 7.731], [7.738, -0.007, 11.856], [3.892, 2.138, 5.707], [4.679, 3.568, 7.719], [0.535, 7.675, 8.065], [0.061, 2.708, 6.256], [8.207, 3.447, 11.837], [7.195, 4.681, 5.758], [7.486, 8.92, 6.345], [1.434, 8.998, 8.309], [0.747, 5.16, 5.245], [9.286, 6.433, 14.225], [3.81, 9.864, 5.884], [0.042, 7.186, 9.546], [6.554, 10.392, 10.736], [4.988, 8.334, 10.07], [3.317, 1.714, 12.167], [7.202, 4.192, 7.296], [10.064, 4.243, 5.907], [7.614, 6.087, 11.858], [3.523, 5.738, 10.868], [5.148, 2.332, 8.648], [7.341, 6.294, 5.696], [0.371, 0.977, 8.512], [4.31, 2.804, 11.559], [2.246, 0.203, 10.192], [2.702, 7.331, 5.373], [9.688, 4.899, 7.358], [8.979, 2.593, 8.332], [5.714, 4.137, 5.28], [1.962, 5.866, 10.619], [3.826, 4.379, 11.732], [8.13, 4.814, 9.599], [9.943, 1.676, 7.38], [5.918, 8.429, 12.686], [5.21, 1.019, 7.661], [1.363, 0.18, 12.686], [9.678, 0.476, 23.927], [3.786, 3.908, 14.996], [2.551, 6.845, 20.133], [0.929, 2.869, 21.911], [2.681, 4.286, 22.392], [0.929, 1.624, 23.499], [7.934, 6.868, 23.502], [7.505, 4.836, 15.642], [6.181, 4.288, 22.392], [7.825, 2.946, 19.767], [6.22, 1.613, 20.065], [5.962, 5.223, 18.43], [0.763, 9.184, 17.863], [2.284, 0.275, 18.098], [4.047, 3.946, 18.229], [7.94, 8.118, 21.92], [8.256, 1.798, 18.222], [0.93, 5.397, 22.112], [9.681, 9.533, 22.405], [0.932, 8.118, 21.919], [1.078, 2.714, 19.867], [6.306, 6.831, 19.743], [9.684, 8.165, 23.882], [2.68, 8.167, 23.875], [7.93, 1.622, 23.497], [2.678, 2.919, 23.867], [4.265, 6.478, 18.211], [5.933, 7.822, 16.204], [9.679, 2.918, 23.872], [4.429, 0.148, 22.108], [9.736, 9.203, 20.346], [4.585, 1.349, 17.952], [7.45, 8.701, 15.298], [2.742, 1.504, 19.86], [4.558, 8.039, 19.618], [2.585, 5.441, 18.777], [4.432, 5.401, 22.104], [9.62, 6.859, 19.403], [6.178, 2.918, 23.863], [2.686, 4.048, 20.324], [2.678, 9.535, 22.401], [3.965, 2.8, 16.563], [2.685, 5.724, 23.92], [7.902, 4.655, 18.761], [7.932, 0.145, 22.113], [9.735, 3.708, 20.226], [5.947, 4.08, 20.177], [2.765, 9.318, 19.685], [2.68, 0.478, 23.923], [7.036, 6.415, 17.079], [0.928, 0.146, 22.114], [4.427, 2.874, 21.909], [6.18, 9.536, 22.401], [6.174, 9.331, 20.265], [6.182, 5.724, 23.92], [2.895, 9.929, 16.478], [7.936, 2.869, 21.911], [7.932, 5.398, 22.108], [8.006, 8.024, 19.842], [4.448, 2.535, 19.811], [4.428, 1.624, 23.493], [4.433, 6.871, 23.499], [9.681, 5.723, 23.925], [9.682, 4.284, 22.397], [0.475, 1.265, 18.66], [0.932, 6.87, 23.503], [6.316, 6.208, 14.572], [6.183, 8.166, 23.872], [5.238, 8.865, 17.834], [4.431, 8.123, 21.916], [6.178, 0.478, 23.921], [0.869, 8.091, 19.604], [5.729, 2.738, 12.293], [3.988, 5.79, 14.077], [9.757, 0.566, 15.643], [4.105, 7.399, 15.486], [7.388, 3.376, 14.316], [9.329, 9.154, 16.54], [9.801, 5.178, 18.32], [6.116, 3.945, 16.75], [1.672, 6.407, 14.405], [9.293, 4.358, 16.506], [0.992, 4.039, 18.329], [10.079, -0.13, 13.613], [2.166, 2.067, 16.807], [1.225, 6.628, 17.853], [6.482, 0.211, 18.446], [2.111, 8.007, 16.165], [0.237, 8.504, 14.731], [10.191, 2.29, 16.883], [7.537, 7.426, 13.34], [7.977, 9.077, 18.173]]}, "notes_on_the_results": {"known_limit": "Where our DFT code holds a lanthanide's 4f shell in the core, it uses pslibrary's PAW files with an added f projector. That projector was set by agreement with VASP, so a repeat in VASP isn't wholly independent. "}, "run_times": ["melt and quench of 2 cells with the learned potential PET-MAD, 64 runs (164 atoms): 1,965 to 4,419 s each on 4 vCPUs (AMD EPYC, Intel Xeon).", "r²SCAN relaxation in our DFT code, 128 runs (164 atoms): 109 to 863 s each on 16 vCPUs (AMD EPYC, Intel Xeon).", "HSE06 single point in our DFT code, 4 runs (164 atoms): 542 to 845 s each on 16 vCPUs (AMD EPYC, Intel Xeon)."]}